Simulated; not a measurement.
{"formula": "LiCo2TeO6", "space_group": "P1", "property": "electric field gradients and quadrupole couplings", "method": {"name": "r²SCAN+U (U = 2.3 eV on Co)", "program": "dft", "known_error": "In our tests on 74 crystals, none a known magnet or with a U, 83 quadrupole couplings lay typically 10% from the measured ones, but small ones can be far off, and in four salts with nearly degenerate d orbitals Fe's Mössbauer splittings were mostly 1.6 to 3 times too large."}, "notes": ["The gradients are for atoms at rest. Vzz is the tensor's principal value of largest size. A coupling is the size of eQVzz/h, for the isotope's tabulated quadrupole moment Q (Stone, IAEA, INDC(NDS)-0833, 2021). A site's number counts its element's sites in the structure's order.", "Spin–orbit coupling is left out, which can move the gradients at and beside Te. In our tests it moved some heavy elements' by next to nothing, and Bi's in Bi₂Se₃ by over half.", "The gradients are those of the magnetic state, whose order, uneven filling of the orbitals or slight distortion can give a site a gradient or an asymmetry that the structure's symmetry forbids. Where it makes a site's atoms differ, the largest is given. An NQR line leaves out the hyperfine field of that order, which would split it.", "The remaining notes are on the crystal's structure and ground state.", "In our tests on oxides, the gap in r²SCAN with a U missed measured ones by 0.5 eV on average, and was about as often too wide as too narrow.", "r²SCAN+U can choose the wrong magnetic order, or give one to a crystal that really has none.", "With a U, an order of the d orbitals can distort a crystal far more than it really does."], "caution": "Some of these results are doubtful; see the notes after them.", "structure": {"cell": {"a": 5.096, "b": 5.136, "c": 5.43, "alpha": 91.66, "beta": 116.43, "gamma": 119.27}, "sites": [["Li", "1a", 0, 0, 0], ["Co", "1a", 0.4428, 0.2089, 0.6623], ["Co", "1a", 0.4579, 0.7203, 0.1769], ["Te", "1a", 0.0512, 0.514, 0.5759], ["O", "1a", 0.2399, 0.8998, 0.8504], ["O", "1a", 0.2499, 0.7753, 0.3734], ["O", "1a", 0.5202, 0.6044, 0.856], ["O", "1a", 0.5919, 0.438, 0.3661], ["O", "1a", 0.9395, 0.3193, 0.8455], ["O", "1a", 0.9416, 0.1301, 0.3687]], "relaxed_in": "r²SCAN+U (U = 2.3 eV on Co)", "starting_structure": "a calculated one from the Alexandria database"}, "values": {"sites": {"Li": {"Vzz_1e21_V_per_m2": 0.113, "asymmetry": 0.42, "isotope": "7Li", "quadrupole_coupling_size_MHz": 0.109, "highest_NQR_line_MHz": 0.056}, "Co1": {"Vzz_1e21_V_per_m2": 10.1, "asymmetry": 0.34, "Vzz_axis": "at 62° to its shortest bond (to O)", "isotope": "59Co", "quadrupole_coupling_size_MHz": 103, "highest_NQR_line_MHz": 21.8}, "Co2": {"Vzz_1e21_V_per_m2": 15.3, "asymmetry": 0.08, "Vzz_axis": "at 20° to its shortest bond (to O)", "isotope": "59Co", "quadrupole_coupling_size_MHz": 155, "highest_NQR_line_MHz": 33.3}, "Te": {"Vzz_1e21_V_per_m2": 2.43, "asymmetry": 0.99}, "O1": {"Vzz_1e21_V_per_m2": -8.55, "asymmetry": 0.88, "isotope": "17O", "quadrupole_coupling_size_MHz": 5.29, "highest_NQR_line_MHz": 1.43}, "O2": {"Vzz_1e21_V_per_m2": 10.0, "asymmetry": 0.77, "isotope": "17O", "quadrupole_coupling_size_MHz": 6.21, "highest_NQR_line_MHz": 1.7}, "O3": {"Vzz_1e21_V_per_m2": -8.93, "asymmetry": 0.5, "isotope": "17O", "quadrupole_coupling_size_MHz": 5.53, "highest_NQR_line_MHz": 1.59}, "O4": {"Vzz_1e21_V_per_m2": 11.3, "asymmetry": 0.68, "isotope": "17O", "quadrupole_coupling_size_MHz": 7.0, "highest_NQR_line_MHz": 1.95}, "O5": {"Vzz_1e21_V_per_m2": -9.2, "asymmetry": 0.75, "isotope": "17O", "quadrupole_coupling_size_MHz": 5.7, "highest_NQR_line_MHz": 1.57}, "O6": {"Vzz_1e21_V_per_m2": 11.2, "asymmetry": 0.64, "isotope": "17O", "quadrupole_coupling_size_MHz": 6.92, "highest_NQR_line_MHz": 1.94}}}, "ground_state": {"method": "r²SCAN+U", "program": "dft", "energy_above_hull_meV_per_atom": 87, "magnetic_order": "ferrimagnetic", "kind_of_order_is_decided_in_this_method": false}, "notes_on_the_results": {"notes": ["By Löwdin's projections, Co1's d orbitals hold 7.22 electrons, and dxy + dx²−y² − (dxz + dyz)/2 − dz² is +0.31, with z along the axis of Vzz; Co2's d orbitals hold 6.90 electrons, and dxy + dx²−y² − (dxz + dyz)/2 − dz² is +0.63, with z along the axis of Vzz. These counts move charge from anions to cations, so they compare only between sites with like neighbours, and to about 0.03 electron. A positive imbalance makes Vzz more positive, but uneven p orbitals, which aren't counted, often outweigh it.", "Where the asymmetry is near 1, Vzz's sign and axis say little.", "The remaining notes are on the crystal's structure and ground state.", "The crystal's relaxation began in space group R3 with 10 atoms in the primitive cell, and didn't keep that symmetry.", "The crystal lies 87 meV per atom above another structure of this formula, one from our own calculations in space group P31c.", "The electrons with a U may settle in several states, and this is the lowest that a search found in this cell."]}, "run_times": {"this_property": ["r²SCAN+U single point with electric field gradients (10 atoms, 392 k-points, spin-polarised): 79 s on 16 vCPUs (Intel Xeon).", "r²SCAN+U single point (10 atoms, 392 k-points, spin-polarised): 85 s on 16 vCPUs (Intel Xeon).", "Together these used 44 vCPU-minutes."]}}